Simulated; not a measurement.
{"formula": "BaAl2O4", "space_group": "P6_322", "property": "second-order optical susceptibility", "method": {"name": "the symmetry of the structure as r²SCAN relaxed it, within 0.03 Å", "program": "dft", "known_error": "It is exact for that structure, but the relaxation can lose a weak distortion, and can't find one that the starting structure's symmetry forbids."}, "notes": ["It is zero at low frequency, since the point group allows only d₁₄ = −d₂₅, which Kleinman's symmetry forbids there. At higher frequencies d₁₄ needn't be zero.", "The remaining notes are on the crystal's structure and ground state.", "The gap in r²SCAN is typically 20 to 30% too narrow, by our tests."], "values": {"powder_d_pm_per_V": 0.0, "largest_d_with_pump_and_harmonic_polarised_alike_pm_per_V": 0.0}, "structure": {"cell": {"a": 5.203, "c": 8.894}, "sites": [["Ba", "2b", 0, 0, 0.25], ["Al", "4f", "1/3", "2/3", 0.0541], ["O", "2c", "1/3", "2/3", 0.25], ["O", "6g", 0.6463, 0, 0]], "relaxed_in": "r²SCAN", "starting_structure": "a calculated one from the Materials Project"}, "ground_state": {"method": "r²SCAN", "program": "dft", "energy_above_hull_meV_per_atom": 0, "magnetic_order": "none"}}